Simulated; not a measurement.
{"formula": "HgZnO2", "space_group": "I-42d", "property": "relaxed structure and formation energy", "method": {"name": "r²SCAN", "program": "dft", "known_error": "On oxides and halides in our tests, it missed measured formation enthalpies by 0.07 eV per atom and volumes by 1% on average. Its competing phases and elements may have used any of our builds. Put on one zero, their energies agreed within 0.13 meV per atom in nine of ten, but about one magnetic run in fifty ended in another state."}, "notes": ["The values with spin–orbit coupling rest on a further run, with no atom moved. All the others leave it out.", "The hull is built from a list of measured and predicted phases of these elements, in the same method. Most of those were relaxed by a learned potential and then loosely by DFT, which in a few left the potential's cell as it was.", "The formation energy is relative to solid Hg, hcp Zn and O₂ molecules."], "caution": "Some of these results are doubtful; see the notes after them.", "structure": {"cell": {"a": 4.999, "c": 9.194}, "sites": [["Hg", "4a", 0, 0, 0], ["Zn", "4b", 0, 0, 0.5], ["O", "8d", 0.3032, 0.25, 0.125]], "relaxed_in": "r²SCAN", "before_relaxation": {"source": "a calculated one from the Alexandria database", "space_group": "I-42d", "cell": {"a": 5.055, "c": 9.484}, "sites": [["Hg", "4a", 0, 0, 0], ["Zn", "4b", 0, 0, 0.5], ["O", "8d", 0.3031, 0.25, 0.125]]}}, "values": {"formation_energy_eV_per_atom": -0.923, "energy_above_hull_meV_per_atom": 97, "cohesive_energy_eV_per_atom": 2.83, "band_gap_eV": 0.0, "states_at_fermi_level_per_eV_per_atom": 0.017, "unenhanced_sommerfeld_coefficient_mJ_per_K2_per_mol_of_atoms": 0.04, "density_g_per_cm3": 8.61, "volume_Å3_per_atom": 14.36, "magnetic_order": "none", "formation_energy_with_spin_orbit_eV_per_atom": -0.92, "band_gap_with_spin_orbit_eV": 0.0, "states_at_fermi_level_with_spin_orbit_per_eV_per_atom": 0.017, "dimensions_of_bonding": 3, "is_polar": false, "nearest_neighbours_Å": {"Zn–O": 1.96, "Hg–O": 2.28}, "neighbours": {"Hg": "4 O at 2.28 Å [HgO₄ tetrahedron, angles 105 to 119°]", "Zn": "4 O at 1.96 Å [ZnO₄ tetrahedron]", "O": "2 Zn at 1.96 Å (120° apart) and 2 Hg at 2.28 Å"}, "shortest_distances_of_other_pairs_Å": {"Hg–Hg": 3.4, "Hg–Zn": 3.4, "Zn–Zn": 3.4}, "lowest_mixture_of_other_formulas": [{"formula": "HgO", "space_group": "Pnma", "share_of_atoms": 0.5, "formation_energy_eV_per_atom": -0.403, "structure_is_from": "the Materials Project"}, {"formula": "ZnO", "space_group": "P6_3mc", "share_of_atoms": 0.5, "formation_energy_eV_per_atom": -1.636, "structure_is_from": "the Materials Project"}], "energy_above_that_mixture_meV_per_atom": 97}, "notes_on_the_results": {"notes": ["A learned potential took the relaxation's first steps, and DFT finished it. Its relaxation looked for no distortion of lower symmetry, except any that an order of spins or orbitals brings. A separate calculation of its harmonic phonons, in the same method, gave an imaginary mode. That may mean that the crystal would distort at 0 K, but in a metal or a magnet it can also be only an error of that calculation. These values are for the structure as given.", "The states at the Fermi level are averaged over about 0.1 eV. The mesh of k-points doesn't resolve so few, so they and the Sommerfeld coefficient are only rough.", "Through its 4 O, Hg shares corners with 4 Hg (Hg–O–Hg 96°) and 8 Zn. Through its 4 O, Zn shares corners with 8 Hg and 4 Zn (Zn–O–Zn 120°).", "Another structure of this formula, one built by analogy with a form of HgCdO₂, in space group R-3m, lies 39 meV per atom below the crystal. That structure has a formation energy of −0.961 eV per atom and 13.4 Å³ per atom, and is listed with 4 atoms in its primitive cell. On its own mesh of k-points, that structure's gap is 1.1 eV in r²SCAN.", "No lower state came from starting with parallel spins.", "Any gap is under 0.05 eV, as the valence and conduction bands touch or nearly do. They are at most 0.01 eV apart.", "With spin–orbit coupling any gap is at most 0.01 eV.", "Its bands, in r²SCAN, touch or overlap only slightly, and that functional can close a real gap."]}, "run_times": {"relaxation_and_ground_state": ["The learned potential PET-MAD, first guess at the structure, which DFT may not use (8 atoms): 16 s on 4 vCPUs (Intel Xeon).", "r²SCAN single point, 6 runs (8 atoms): from 6 s (144 k-points, spin-polarised, light settings) to 22 s (800 k-points) on 4 vCPUs (AMD EPYC), summing to 62 s.", "r²SCAN relaxation, 2 runs (8 atoms): 10 s (400 k-points, 2 steps) and 11 s (144 k-points, 5 steps) on 4 vCPUs (AMD EPYC).", "r²SCAN single point with band energies, 4 runs (8 atoms, 432 k-points): from 9 s (bands at 10 k-points) to 23 s (bands at 200 k-points) on 4 vCPUs (AMD EPYC), summing to 65 s.", "r²SCAN single point with band energies (8 atoms, 432 k-points, bands at 551 k-points): 17 s on 16 vCPUs (AMD EPYC).", "r²SCAN single point with density of states (8 atoms, 6×6×6 k-mesh, 12×12×12 k-mesh for the density of states): 17 s on 4 vCPUs (AMD EPYC).", "r²SCAN+SOC single point with density of states (8 atoms, 6×6×6 k-mesh, 12×12×12 k-mesh for the density of states): 39 s on 16 vCPUs (AMD EPYC).", "r²SCAN+SOC single point with band energies (8 atoms, 6×6×6 k-mesh, bands at 11 k-points): 28 s on 4 vCPUs (AMD EPYC).", "r²SCAN+SOC single point with band energies (8 atoms, 6×6×6 k-mesh, with a search for the band edges over many further k-points): 17 s on 16 vCPUs (AMD EPYC).", "Together these used 33 vCPU-minutes."]}}